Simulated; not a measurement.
{"material": "amorphous La₉₅Zr₅ oxide", "nominal_atomic_percent": {"La": 37.62, "O": 60.4, "Zr": 1.98}, "how_its_cells_were_made": "The learned potential PET-MAD-S 1.6 cooled 6 melts of about 101 atoms (starting temperature 3600 to 3900 K) at 80 to 760 K/ps, with its pressure corrected to DFT's, to 45% of their starting temperature, and then to 300 K in a few ps. VASP, in r²SCAN+rVV10 without spin, then relaxed each glass's atoms and volume at 0 K. Springs kept the hot anions from pairing. So fast a quench leaves more disorder than a real glass has, and the composition may really crystallise or unmix.", "cell": "Number 6 of 6. One cell's values scatter about the glass's.", "atoms_in_the_cell": {"La": 38, "O": 61, "Zr": 2}, "structure": {"method": "A learned potential's quench, last relaxed in r²SCAN+rVV10 by our DFT code.", "cubic_cell_side_angstrom": 12.026, "positions_angstrom": {"La": [[9.85, 8.91, 2.01], [8.63, 2.22, 10.7], [1.53, 2.14, 3.18], [3.85, 8.9, 6.25], [3.08, 3.51, 6.57], [11.73, 0.89, 9.19], [3.44, 0.51, 9.27], [1.96, 0.32, 6.09], [10.13, 9.03, 7.58], [11.48, 3.46, 5.91], [7.28, 9.59, 4.97], [9.8, 0.19, 5.19], [6.93, 0.19, 1.53], [9.7, 5.37, 8.8], [0.52, 9.48, 4.41], [4.89, 9.58, 11.26], [1.14, 10.05, 0.81], [1.55, 6.26, 3.31], [7.64, 6.73, 11.53], [1.36, 3.98, 9.93], [0.81, 6.85, 6.94], [4.96, 3.73, 1.82], [10.49, 0.61, 1.5], [6.78, 8.32, 8.47], [9.43, 6.49, 4.62], [1.22, 9.52, 9.26], [5.51, 1.06, 5.02], [6.7, 11.8, 8.45], [3.2, 0.98, 0.32], [11.67, 7.08, 11.31], [4.0, 10.14, 2.83], [3.26, 6.57, 0.32], [5.92, 7.0, 2.71], [9.17, 10.47, 10.79], [8.25, 3.13, 3.51], [5.68, 3.99, 10.21], [6.36, 5.45, 6.17], [10.75, 4.39, 1.18]], "O": [[7.57, 0.18, 10.78], [11.83, 2.47, 1.73], [8.31, 10.18, 8.51], [0.9, 5.81, 0.96], [5.94, 9.95, 6.8], [3.3, 1.94, 4.75], [2.16, 12.0, 2.07], [3.77, 5.77, 2.59], [4.76, 4.57, 7.99], [1.66, 11.65, 8.25], [2.67, 7.97, 8.21], [4.82, 10.69, 9.25], [1.4, 4.28, 4.87], [11.43, 10.62, 2.58], [10.45, 0.7, 11.11], [10.79, 5.66, 6.57], [11.1, 9.28, 11.94], [7.16, 5.31, 3.92], [0.35, 9.25, 6.78], [5.8, 5.48, 0.48], [4.04, 1.13, 7.18], [11.25, 4.65, 10.6], [8.98, 2.66, 1.05], [9.81, 2.38, 8.41], [3.34, 5.08, 10.47], [2.92, 2.89, 1.58], [8.03, 8.07, 3.24], [9.73, 9.91, 5.38], [6.17, 2.05, 2.89], [11.31, 7.6, 3.75], [4.64, 8.35, 1.23], [2.81, 10.59, 4.91], [5.11, 7.19, 10.07], [4.87, 11.32, 0.86], [1.89, 8.72, 2.49], [7.65, 0.58, 6.4], [8.8, 10.83, 1.14], [11.09, 10.68, 9.07], [10.21, 4.56, 3.51], [8.89, 0.79, 3.26], [1.74, 1.81, 10.41], [6.51, 3.06, 5.73], [7.94, 7.54, 6.39], [1.82, 8.15, 11.3], [6.05, 11.23, 3.59], [5.16, 2.41, 11.78], [8.76, 7.32, 9.44], [2.1, 5.24, 8.02], [11.67, 7.5, 8.96], [8.06, 4.61, 7.35], [2.45, 10.99, 11.03], [6.91, 2.21, 8.83], [5.17, 8.49, 4.29], [7.93, 4.63, 10.43], [5.05, 7.09, 7.24], [1.14, 2.58, 7.54], [9.38, 2.56, 5.53], [9.69, 6.71, 0.68], [12.02, 1.12, 5.06], [2.09, 7.56, 5.15], [7.14, 9.0, 11.06]], "Zr": [[3.81, 6.34, 8.73], [8.02, 2.59, 7.14]]}}, "density": {"method": "The volume that VASP's r²SCAN+rVV10 gave after the learned potential's quench.", "known_error": "It was 4% from the measured density (root mean square) in 45 oxide glasses and dense films.", "g_per_cm3": 6.15}, "thermal_conductivity": {"method": "Calculated by the harmonic theory of Allen and Feldman, in r²SCAN+rVV10 without spin, by our plane-wave PAW DFT code. That relaxed the cell's atoms again at its volume, to 0.003 eV/Å, and found its force constants by perturbation theory, at 500 eV and Γ. They were interpolated to 4×4×4 wavevectors, with the long-ranged forces of the Born charges. A mode's diffusivity sums its couplings to the others by the heat flux, and we gave that sum's delta function a Gaussian's standard deviation of 0.77 meV, which is four spacings of the lower half of the modes. The modes have Bose–Einstein statistics, and the structure is frozen at every temperature. Anharmonicity, the long free paths of sound waves, any electrons' heat and a film's interfaces are left out.", "known_error": "It usually reads low, and it failed its check on films. For about 55 bulk oxide glasses at room temperature, it gave a median 0.8 of the measured value, and 0.65 to 1.1 for eight in ten. About a quarter of those were measured as diffusivities, which we multiplied by our own heat capacities. For 19 oxide and nitride films the median was 0.8 too, but that range was 0.5 to 1.6, and it predicted the changes between one laboratory's films no better than assuming none. In–Zn and In–Ga–Zn oxides read 0.45 to 0.75, and no oxide of Hf or Zr could be checked. Other temperatures are nearly unchecked, and the cold values can be much lower still, as Si₃N₄'s was at 100 K.", "at_300_k_w_per_m_k": 0.705, "along_x_y_and_z_at_300_k_w_per_m_k": [0.701, 0.714, 0.699], "by_temperature_w_per_m_k": {"100 K": 0.43, "150 K": 0.554, "200 K": 0.628, "250 K": 0.675, "300 K": 0.705, "400 K": 0.739, "500 K": 0.756, "600 K": 0.766}}, "dielectric_response": {"method": "Perturbation theory in r²SCAN+rVV10 by our DFT code, on a shifted 2×2×2 mesh, with the ions' part from the harmonic modes at Γ. One soft mode can dominate that part in a cell.", "known_error": "These weren't themselves checked against measurements. In 356 oxide cells both constants were a median 2% above those of a method in VASP, whose static constant erred by about 25% against measured oxides. That one was 1.6 to 1.8 times too high for five of nine films with much La or Zr, and only 0.4 to 0.6 of the four highest measured constants, those of Nb₂O₅, SrTa₂O₆, LaLuO₃ and a bismuth borate.", "electronic_dielectric_constant": 4.31, "static_dielectric_constant": 25.7, "mean_born_charges_e": {"La": 4.05, "O": -2.68, "Zr": 4.77}}, "notes_on_the_results": {"remarks": ["4 of the 6 melts showed Bragg peaks at first, and ended amorphous only when cooled again, faster."]}, "run_times": ["r²SCAN+rVV10 relaxation, perturbation theory with a field and Allen–Feldman sums in our DFT code (101 atoms): 888 s on 16 vCPUs (AMD EPYC)."]}